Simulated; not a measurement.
{"formula": "Ba2MgPuO6", "space_group": "Fm-3m", "property": "relaxed structure and formation energy", "method": {"name": "r²SCAN", "program": "dft", "known_error": "On compounds of Pa to Cm in our tests, with or without rVV10, it missed over 50 measured formation enthalpies by 0.07 to 0.08 eV per atom and 147 volumes by 2.2% on average."}, "notes": ["A learned potential took the relaxation's first steps, and DFT finished it. No distortion of lower symmetry was looked for, except any that an order of spins or orbitals brings, so the crystal may be unstable against one.", "The values with spin–orbit coupling rest on a further run, with no atom moved and the spins started along c. All the others leave it out. With Pa to Cm we haven't tested the coupling's effect on the formation energy against measurement, and it can differ much between functionals and between programs.", "The hull is built from a list of measured and predicted phases of these elements, in the same method. Most of those were relaxed by a learned potential and then loosely by DFT, which in a few left the potential's cell as it was.", "In our tests the cohesive energies of Th to Cm missed by up to 1 eV per atom.", "The density takes Pu's mass number as 244.", "The formation energy is relative to bcc Ba, hcp Mg, distorted δ-Pu (not its usual form, antiferromagnetic in r²SCAN, unlike the real metal) and O₂ molecules.", "Our list of phases has no other structure of this formula, so none was compared.", "A partly filled 5f shell has several states in r²SCAN, and a calculation can end in one that is up to 0.1 eV per atom above the lowest, with another gap and another ranking of the magnetic orders.", "The moments on plutonium are the spins alone, without the orbital moment, which opposes the spin and is usually as large or larger. The real moments on plutonium, and their order, may be quite different, or they may vanish.", "Plutonium has no stable isotope, so this crystal is radioactive.", "Its gap is called direct or indirect in the zone of the magnetic cell, which is twice as large as the crystal's primitive cell and folds its bands. r²SCAN puts the filled 5f levels of plutonium too high and the empty ones too low, so the real gap may be much wider than r²SCAN's, as it was by 1.5 to 2 eV in our tests of three dioxides.", "r²SCAN can choose the wrong magnetic order, or give one to a crystal that really has none."], "caution": "Some of these results are doubtful; see the notes after them.", "structure": {"cell": {"a": 8.344}, "sites": [["Ba", "8c", 0.25, 0.25, 0.25], ["Mg", "4a", 0, 0, 0], ["Pu", "4b", 0.5, 0.5, 0.5], ["O", "24e", 0.2528, 0, 0]], "relaxed_in": "r²SCAN", "before_relaxation": {"source": "a calculated one from the Alexandria database", "space_group": "Fm-3m", "cell": {"a": 8.43}, "sites": [["Ba", "8c", 0.25, 0.25, 0.25], ["Mg", "4a", 0, 0, 0], ["Pu", "4b", 0.5, 0.5, 0.5], ["O", "24e", 0.2535, 0, 0]]}}, "values": {"formation_energy_eV_per_atom": -3.04, "energy_above_hull_meV_per_atom": 0, "cohesive_energy_eV_per_atom": 5.65, "band_gap_eV": 0.75, "gap_is_direct": false, "least_direct_gap_eV": 0.79, "density_g_per_cm3": 7.31, "volume_Å3_per_atom": 14.53, "magnetic_order": "antiferromagnetic", "kind_of_order_is_decided_in_this_method": false, "net_moment_μB_per_formula_unit": 0.0, "formation_energy_with_spin_orbit_eV_per_atom": -3.093, "band_gap_with_spin_orbit_eV": 1.11, "dimensions_of_bonding": 3, "is_polar": false, "nearest_neighbours_Å": {"Pu–O": 2.06, "Mg–O": 2.11, "Ba–O": 2.95}, "neighbours": {"Ba": "12 O at 2.95 Å [BaO₁₂ cuboctahedron]", "Mg": "6 O at 2.11 Å [MgO₆ octahedron]", "Pu": "6 O at 2.06 Å [PuO₆ octahedron]", "O": "1 Pu at 2.06 Å, 1 Mg at 2.11 Å and 4 Ba at 2.95 Å"}, "shortest_distances_of_other_pairs_Å": {"Ba–Mg": 3.61, "Ba–Pu": 3.61}, "lowest_mixture_of_other_formulas": [{"formula": "Ba2PuO5", "space_group": "C2/c", "share_of_atoms": 0.8, "formation_energy_eV_per_atom": -3.04, "structure_is_from": "Alexandria"}, {"formula": "MgO", "space_group": "Fm-3m", "share_of_atoms": 0.2, "formation_energy_eV_per_atom": -2.973, "structure_is_from": "the Materials Project"}], "energy_above_that_mixture_meV_per_atom": -13}, "measured": ["Measured: formation enthalpy -2995.8 kJ/mol, or -3.1049 eV/atom (single crystal, 298.15 K).", "Measured: formation enthalpy -2995.8 kJ/mol (single crystal, 298.15 K)."], "notes_on_the_results": {"notes": ["Through its 12 O, Ba shares faces with 6 Ba, 4 Mg and 4 Pu, and corners with 12 Ba. Through its 6 O, Mg shares faces with 8 Ba, and corners with 6 Pu. Through its 6 O, Pu shares faces with 8 Ba, and corners with 6 Mg.", "The relaxed crystal is itself among the listed phases, one built by analogy with a form of Ba₂MgUO₆.", "The magnetic order is undecided, since the lowest states are too close to rank with confidence.", "In its magnetic order, a distortion strains the crystal by up to 0.4%, which is averaged out in the structure that is given.", "Spin–orbit coupling takes its largest spin moment from 2.03 to 0.21 μB.", "A run with spin–orbit coupling can settle in several states, so it was started both afresh and from the saved density of a run without the coupling. A further start, from very small moments on Pu, ended 13 meV per Pu atom below the lower of those, which had a gap of 0.63 eV. So that further start gives the values with the coupling. In the state that is given, Pu's spin density nearly cancels within the atom, so its moment may exist only without the coupling. These starts can't rule out a still lower state. Each run that read the density was on the DFT code, and its time includes a repeat of the run that saved it."]}, "run_times": {"relaxation_and_ground_state": ["The learned potential PET-OMat, first guess at the structure, which DFT may not use (10 atoms): 8 s on 4 vCPUs (Intel Xeon).", "r²SCAN single point, 12 runs: from 5 s (10 atoms, 6×6×6 k-mesh, light settings) to 25 s (10 atoms, 9×9×9 k-mesh, spin-polarised) on 4 vCPUs, summing to 3.0 min.", "r²SCAN single point, 7 runs (20 atoms, spin-polarised): from 9 s (108 k-points, light settings) to 30 s (196 k-points) on 16 vCPUs (AMD EPYC), summing to 2.0 min.", "r²SCAN relaxation, 4 runs (spin-polarised): from 24 s (10 atoms, 7×7×7 k-mesh, 5 steps) to 55 s (20 atoms, 64 k-points, 5 steps) on 16 vCPUs (AMD EPYC), summing to 3.1 min.", "r²SCAN single point with band energies, 3 runs (20 atoms, 196 k-points, spin-polarised): from 25 s (bands at 16 k-points) to 41 s (bands at 69 k-points) on 16 vCPUs (AMD EPYC), summing to 94 s.", "r²SCAN single point with band energies, 2 runs (20 atoms, 49 k-points, bands at 9 k-points, spin-polarised): 46 to 64 s each on 4 vCPUs (Intel Xeon).", "r²SCAN+SOC single point with band energies, 5 runs (20 atoms, 49 k-points): from 3.6 min (bands at 9 k-points) to 23 min (with a search for the band edges over many further k-points) on 16 vCPUs, summing to 53 min.", "Together these used 16 vCPU-hours."]}}